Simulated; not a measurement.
{"formula": "Y6CoIn2", "space_group": "Imm2", "property": "Bader charges", "method": {"name": "r²SCAN, with Bader's analysis of the density", "program": "our DFT code", "known_error": "In our tests on over 100 crystals, our DFT code's and VASP's mean charges of an element differed by 0.01 e in the median, and by about 0.3 e at most, in perchlorates, where our DFT code's match a calculation with all the electrons."}, "notes": ["Sites are numbered by element in the order of the structure's list, and are given only where an element's atoms differ by 0.05 e or more.", "A Bader charge is not an oxidation state: in a salt it's usually smaller, and in an alloy it also counts how the atoms share the space.", "Our own script averages the atoms' charges, and gives any maximum of the density on a bond between two like atoms of a non-metal or metalloid to those atoms.", "Electrons between the atoms, as in an electride, count as an atom's unless the density has a maximum there.", "The remaining notes are on the crystal's structure and ground state.", "r²SCAN puts the magnetic metals Cr, Fe and Co too low in energy beside many of their compounds, so one that has been made can seem unstable, most of all where that element is among its competing phases.", "r²SCAN can give a metal moments that are too large, or that the real one lacks, and can choose the wrong order."], "caution": "The crystal's structure or ground state is in some doubt; see the notes after the results.", "values": {"mean_charges_e": {"Y": 1.21, "Co": -2.94, "In": -2.17}, "charges_of_unlike_sites_e": {"Y1": 1.29, "Y2": 1.16, "Y3": 1.19, "Y4": 1.2, "Y5": 1.38, "Y6": 1.14, "Co1": -2.98, "Co2": -2.89}, "mean_basin_volumes_Å3": {"Y": 21.1, "Co": 36.2, "In": 42.7}}, "structure": {"cell": {"a": 7.766, "b": 14.797, "c": 8.649}, "sites": [["Y", "2a", 0, 0, 0], ["Y", "2b", 0, 0.5, 0.4384], ["Y", "4c", 0.2249, 0, 0.6081], ["Y", "4d", 0, 0.2105, 0.5334], ["Y", "4d", 0, 0.308, 0.0909], ["Y", "8e", 0.2309, 0.3832, 0.7473], ["Co", "2a", 0, 0, 0.3493], ["Co", "2b", 0, 0.5, 0.9265], ["In", "8e", 0.2075, 0.1683, 0.8617]], "relaxed_in": "r²SCAN", "starting_structure": "a calculated one from the Alexandria database"}, "ground_state": {"method": "r²SCAN", "program": "our DFT code", "energy_above_hull_meV_per_atom": 43, "magnetic_order": "ferrimagnetic", "kind_of_order_is_decided_in_this_method": false}, "notes_on_the_results": {"notes": ["The remaining notes are on the crystal's structure and ground state.", "The crystal's relaxation began in space group P-62m with 9 atoms in the primitive cell, and didn't keep that symmetry.", "The magnetic order is undecided, since the runs disagree on how the lowest states rank.", "Against the structure on which the magnetic orders were first compared, the lowest one's relaxation strains the crystal by up to 3.1% and shifts atoms by up to 0.52 Å.", "Relaxed from the crystal's structure, a start with parallel spins ends as low or lower, so the magnetic order is in doubt."]}, "run_times": {"this_property": ["Our DFT code, r²SCAN single point with Bader charges (18 atoms, 200 k-points, spin-polarised): 2.8 min on 16 vCPUs (AMD EPYC)."]}}